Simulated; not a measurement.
{"formula": "CeV2O5", "space_group": "Cmcm", "property": "orbital make-up of the electronic states", "method": {"name": "r²SCAN+U (U = 1 eV on Ce and 1 eV on V), with Löwdin's projections of the states", "program": "dft", "known_error": "We haven't tested it with a U on an f shell, and without a U another choice of orbitals often changes a share by 10 to 60% of itself, and typically moves a centre by 0.1 eV, or by 0.3 for an early metal's d and 0.7 for a metal's p."}, "notes": ["The DFT code projects the states on free atoms' orbitals, made orthogonal by Löwdin's method, and our own script averages over energy, so counts and shares are approximate.", "A shell's centre is the mean energy of the middle 80% of its filled states, over all its element's atoms, and its marks are the means around their 10% and 90% points. Its count includes its share of the bonds, so a formally empty shell has one too.", "What a shell has below the lowest energy that is counted, as in the 2s bands of N, O and F, is left out, so its count can be short.", "Energies are from the valence-band top, and states are counted down to −12 eV. A shell may have gaps between its marks, so its centre is a mean and needn't be a level. Weight in a distant band can pull a mark far out, and the centre too.", "The U lowers the filled states of the shell that it acts on and raises the empty ones, so these figures depend on its size.", "The shares of the highest filled and the lowest empty state are means over any states that are degenerate with them. Those within 0.3 eV can differ, since a flatter band nearby can outweigh that state.", "The rest of the states lies in shells that aren't named, such as most elements' outer s, or in no orbital, as between the atoms. Most metals' empty p shells aren't projected on, so their neighbours' counts and shares take in part of that weight.", "The d shell of Ce is wide enough to take in part of the neighbours' states, so its weight in the filled states can be too high.", "These states are calculated without spin–orbit coupling, which would split Ce 4f.", "The remaining notes are on the crystal's structure and ground state.", "In our tests on oxides, the gap in r²SCAN with a U missed measured ones by 0.5 eV on average, and was about as often too wide as too narrow.", "r²SCAN+U can choose the wrong magnetic order, or give one to a crystal that really has none."], "caution": "The crystal's structure or ground state is in some doubt; see the notes after the results.", "values": {"filled_shells": {"Ce 5d": {"electrons_per_atom": 1.1, "centre_eV": -5.27, "lower_mark_eV": -6.7, "upper_mark_eV": -3.3}, "Ce 4f": {"electrons_per_atom": 1.2, "centre_eV": -0.46, "lower_mark_eV": -4.0, "upper_mark_eV": 0.0}, "V 3d": {"electrons_per_atom": 3.0, "centre_eV": -3.64, "lower_mark_eV": -6.5, "upper_mark_eV": -0.6}, "O 2p": {"electrons_per_atom": 4.9, "centre_eV": -4.72, "lower_mark_eV": -6.5, "upper_mark_eV": -3.0}}, "shares_within_0.3_eV_of_the_valence_band_top_percent": {"Ce 4f": 91, "V 3d": 6, "O 2p": 3}, "shares_within_0.3_eV_of_the_conduction_band_bottom_percent": {"V 3d": 68, "O 2p": 22, "Ce 4f": 6, "Ce 5d": 2, "the rest": 2}, "shares_of_the_highest_filled_state_percent": {"Ce 4f": 95, "O 2p": 3, "V 3d": 2}, "shares_of_the_lowest_empty_state_percent": {"V 3d": 71, "O 2p": 24, "Ce 5d": 3, "the rest": 2}}, "structure": {"cell": {"a": 4.077, "b": 9.523, "c": 9.49}, "sites": [["Ce", "4c", 0, 0.0411, 0.25], ["V", "8f", 0, 0.3478, 0.0509], ["O", "4c", 0, 0.3002, 0.25], ["O", "8f", 0, 0.1623, 0.5318], ["O", "8f", 0, 0.4506, 0.618]], "relaxed_in": "r²SCAN+U (U = 1 eV on Ce and 1 eV on V)", "starting_structure": "a calculated one from the Alexandria database"}, "ground_state": {"method": "r²SCAN+U", "program": "dft", "energy_above_hull_meV_per_atom": 68, "magnetic_order": "antiferromagnetic", "kind_of_order_is_decided_in_this_method": false}, "notes_on_the_results": {"notes": ["The remaining notes are on the crystal's structure and ground state.", "The magnetic order is undecided, since the lowest states are too close to rank with confidence.", "An order of the f orbitals strains the crystal by up to 0.3% and shifts atoms by up to 0.03 Å, which is averaged out in the structure that is given.", "The electrons with a U may settle in several states, and this is the lowest that a search found in this cell."]}, "run_times": {"this_property": ["r²SCAN+U single point with density of states (32 atoms, 140 k-points, 528-point k-mesh for the density of states, spin-polarised): 3.3 min on 16 vCPUs (Intel Xeon)."]}}